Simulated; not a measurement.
{"material": "amorphous SiO₂/largely crystalline HfO₂ with an oxide layer of 50% Eu and 50% Rb", "family": "dipole layers between amorphous silica and largely crystalline hafnia", "design": {"dopant": "Eu", "codopant": "Rb", "share": 50}, "added_cations_1e14_per_cm2": {"Eu": 3.63, "Rb": 3.63}, "method": "Learned potentials made this structure. NEP89 quenched the two films, and PET-MAD relaxed them, and then, with every mass set to 25 u, melted the middle of the stack at 5000 K, held it at 3200 K for 4.5 ps, cooled it to 1400 K in 9 ps and then to 100 K, and relaxed it. r²SCAN in VASP at 420 eV (PAW, Γ point, dipole correction) then relaxed it for up to 12 steps, towards 0.12 eV/Å. Atoms tagged 0 stayed where the potentials put them, and those tagged 2 moved as one body. A threshold shift is the vacuum step of a blank, which is the same stack with a layer of HfO₂, less this stack's. The learned potential is poor for open 4f shells, so it melted Y in place of Eu, and only the DFT relaxation tells the two apart. There Eu is trivalent, with its 4f electrons held in the core, so their levels are left out of the gap. Our DFT code has no PAW file of Eu, Gd or Yb with 4f in the core, so VASP calculated these cells. The undoped ones are our DFT code's.", "check_against_measurements": "This method missed its check: for six elements, differences between mean shifts were 0.32 V off, where 0.25 was allowed and predicting no change gives 0.44. That supports a large change's direction, and not its size. The other quantities are unchecked. No measured shift was compared for Eu. No measured shift was compared for Rb.", "limits": "There is no silicon channel, gate metal or fixed charge, and the layer was put at the interface by hand. The potentials have no explicit long-range electrostatics. PET-MAD's energies favour large dipoles more than r²SCAN's do, so it probably exaggerates differences between layers. The slab's free faces can set its gap. The melt's height is fixed by an assumed volume for each oxide, which the added thickness mostly repeats.", "note": "This is one small glass. Its step scatters from glass to glass by 0.6 to 1.2 V, depending on the layer, so only the mean of many is a prediction. A state's shares are of its weight inside VASP's PAW spheres, and another division would give other shares.", "zero_of_the_shifts": "The blank only adds HfO₂ to HfO₂, which should shift nothing, yet its vacuum step lies 0.26 ± 0.05 V from that of the stack with no layer, for an unknown cause. So the zero of these shifts is unsure by about that much, and those from the blank were mostly more negative than the measured ones.", "threshold_shift_of_all_cells_V": {"mean": -1.35, "standard_error": 0.097, "cells": 124, "mean_from_the_stack_with_no_layer": -1.085}, "r2SCAN": {"vacuum_step_hafnia_less_silica_eV": 0.537, "slab_gap_eV": 3.644, "highest_filled_state_shares": {"O": 0.95, "Si": 0.0, "Hf": 0.05, "Rb": 0.0, "Eu": 0.0}, "lowest_empty_state_shares": {"O": 0.49, "Si": 0.28, "Hf": 0.01, "Rb": 0.03, "Eu": 0.2}, "threshold_shift_V": -2.465, "largest_force_left_eV_per_angstrom": 0.461, "dopants": {"Eu": {"effective_coordination_number": 4.6, "oxygen_bond_angstrom": 2.243, "share_of_its_oxygens_on_Si": 0.47, "share_of_its_oxygens_on_Hf": 0.58}, "Rb": {"effective_coordination_number": 5.13, "oxygen_bond_angstrom": 2.879, "share_of_its_oxygens_on_Si": 0.58, "share_of_its_oxygens_on_Hf": 0.47}}, "Si_O_Si_bridges": 43, "oxygens_on_one_Si": 9, "O_O_bonds": 0}, "structure_from_the_learned_potentials": {"cell_angstrom": [10.5, 10.5, 29.0], "elements": "O O O O Si O O Si Si Si O O Si O O O O Si Si O O O O O Si Si O Si O O O O O Si Si Si O Si Si Si Si O O O O O O Si O O O O O O O O O O Si Si Si O O Si O O Si O O O Si O O O O O Hf O O Hf O O O O Hf O O O O O O O Hf O Hf O Hf O O Hf O O Hf Hf Hf Hf O Hf Hf O O Hf O O Hf O O O O O O Hf Hf O Hf O O O O O Hf Hf Hf O O Hf O Hf O O Hf O O O O Rb O O O Rb Rb O O O Rb O Eu Eu Eu Eu", "tags": "1011010000011000100100010110010101111111100011011001010111101110100100012111122221221221111122111222111211122112121221212111211212122222122112221111111111111111", "positions_angstrom": [[1.213, 9.275, 15.373], [8.428, 9.501, 7.261], [1.114, 2.696, 9.542], [8.748, 5.202, 11.814], [6.46, 1.243, 5.785], [4.178, 6.051, 12.594], [7.334, 5.438, 5.502], [0.918, 10.482, 6.299], [5.293, 10.36, 8.03], [8.407, 6.592, 5.96], [3.147, 2.494, 5.868], [6.617, 4.615, 13.447], [7.212, 7.983, 11.117], [2.041, 4.934, 5.838], [6.105, 4.55, 7.752], [6.341, 0.931, 7.377], [5.051, 10.234, 9.638], [0.314, 2.493, 8.112], [7.405, 8.448, 7.957], [1.387, 8.387, 9.753], [0.814, 1.424, 7.021], [8.409, 8.034, 5.13], [5.873, 8.886, 7.568], [4.594, 5.204, 9.985], [0.693, 5.272, 6.706], [4.732, 9.306, 10.95], [5.55, 1.78, 12.004], [3.574, 0.929, 5.913], [9.287, 2.164, 8.505], [5.201, 2.673, 9.459], [3.861, 0.274, 7.389], [3.709, 9.919, 11.981], [2.281, 0.068, 5.401], [0.184, 9.207, 8.912], [10.133, 9.274, 15.695], [10.314, 5.482, 11.931], [6.938, 3.751, 10.907], [0.64, 6.963, 9.264], [9.019, 1.314, 9.868], [7.201, 4.873, 12.012], [8.984, 7.586, 13.484], [7.872, 6.982, 7.452], [10.147, 10.115, 5.35], [5.003, 0.852, 5.115], [6.155, 9.008, 11.774], [9.81, 7.824, 8.844], [0.218, 3.897, 7.371], [6.246, 2.286, 10.676], [1.795, 1.804, 11.971], [9.927, 5.966, 5.935], [1.153, 6.205, 7.933], [4.358, 7.764, 10.475], [7.592, 0.254, 5.124], [9.422, 8.984, 14.188], [3.555, 4.084, 7.879], [7.438, 1.249, 10.163], [10.331, 6.587, 13.177], [6.502, 6.403, 11.325], [0.741, 2.66, 11.168], [6.264, 4.364, 6.12], [4.714, 6.327, 11.134], [9.877, 10.393, 9.656], [0.435, 6.076, 10.566], [4.898, 4.13, 8.792], [9.735, 1.992, 11.163], [6.743, 2.852, 5.67], [3.355, 4.049, 6.253], [0.608, 4.078, 12.022], [0.94, 9.397, 7.503], [4.732, 4.597, 5.564], [8.635, 9.6, 5.652], [7.386, 8.364, 9.584], [4.654, 9.539, 22.07], [0.848, 7.819, 20.14], [8.524, 9.51, 18.397], [8.529, 4.219, 20.177], [9.829, 4.175, 18.376], [7.423, 0.793, 23.829], [2.125, 9.538, 21.864], [0.883, 2.54, 23.452], [7.423, 7.796, 23.841], [8.537, 7.808, 20.285], [7.423, 4.288, 23.836], [4.98, 4.294, 23.878], [4.625, 0.781, 18.647], [4.98, 7.788, 23.881], [4.659, 2.542, 22.065], [0.807, 4.252, 19.814], [8.752, 6.083, 18.492], [0.581, 9.532, 18.226], [3.522, 5.943, 18.186], [0.601, 2.357, 17.975], [6.128, 2.54, 23.458], [9.902, 9.539, 22.073], [4.573, 4.101, 18.126], [4.735, 7.498, 16.023], [7.172, 2.529, 19.731], [4.981, 0.792, 23.881], [7.374, 6.048, 21.88], [6.127, 9.539, 23.462], [6.29, 6.23, 17.79], [5.686, 9.575, 18.113], [9.776, 0.723, 18.548], [0.878, 6.04, 23.454], [1.907, 2.552, 19.701], [1.989, 9.547, 19.726], [3.329, 0.778, 20.234], [3.54, 7.79, 22.349], [6.123, 6.041, 23.462], [0.78, 0.805, 19.984], [3.303, 4.234, 20.139], [8.787, 7.792, 22.363], [3.105, 10.019, 17.961], [7.373, 9.541, 21.876], [7.182, 6.016, 19.759], [4.657, 6.042, 22.062], [10.235, 4.294, 23.883], [9.622, 7.929, 16.516], [2.176, 7.793, 23.828], [8.569, 2.469, 18.26], [9.903, 6.044, 22.068], [2.058, 6.04, 19.677], [7.102, 9.478, 19.774], [8.541, 0.817, 20.227], [3.543, 4.291, 22.346], [6.025, 7.702, 19.832], [5.841, 2.334, 18.066], [2.13, 2.542, 21.864], [4.808, 4.371, 16.15], [2.176, 4.287, 23.821], [4.795, 7.62, 18.075], [3.545, 0.79, 22.347], [8.791, 4.292, 22.361], [10.236, 0.792, 23.881], [9.906, 2.544, 22.069], [0.882, 9.538, 23.453], [3.345, 7.885, 19.921], [8.793, 0.791, 22.358], [2.176, 0.788, 23.817], [9.297, 4.544, 16.454], [9.944, 7.832, 18.722], [2.127, 6.046, 21.868], [10.234, 7.788, 23.885], [7.378, 2.546, 21.875], [8.581, 8.004, 11.938], [5.861, 9.724, 15.059], [7.763, 6.948, 14.3], [9.807, 0.268, 16.288], [3.291, 2.442, 18.138], [7.524, 2.538, 15.663], [1.749, 6.477, 15.732], [6.034, 0.759, 20.092], [6.017, 4.321, 19.63], [3.367, 0.977, 14.957], [1.016, 9.519, 12.366], [0.706, 6.183, 18.18], [1.91, 0.562, 16.436], [5.135, 5.819, 14.652], [8.133, 6.263, 16.413], [3.645, 1.361, 12.915]]}, "structure_after_r2SCAN": {"cell_angstrom": [10.5, 10.5, 29.0], "elements": "O O O O Si O O Si Si Si O O Si O O O O Si Si O O O O O Si Si O Si O O O O O Si Si Si O Si Si Si Si O O O O O O Si O O O O O O O O O O Si Si Si O O Si O O Si O O O Si O O O O O Hf O O Hf O O O O Hf O O O O O O O Hf O Hf O Hf O O Hf O O Hf Hf Hf Hf O Hf Hf O O Hf O O Hf O O O O O O Hf Hf O Hf O O O O O Hf Hf Hf O O Hf O Hf O O Hf O O O O Rb O O O Rb Rb O O O Rb O Eu Eu Eu Eu", "tags": "1011010000011000100100010110010101111111100011011001010111101110100100012111122221221221111122111222111211122112121221212111211212122222122112221111111111111111", "positions_angstrom": [[1.87, 8.929, 14.874], [8.428, 9.501, 7.261], [1.144, 2.625, 9.519], [9.112, 5.315, 11.047], [6.46, 1.243, 5.785], [4.606, 5.834, 12.62], [7.334, 5.438, 5.502], [0.918, 10.482, 6.299], [5.293, 10.36, 8.03], [8.407, 6.592, 5.96], [3.147, 2.494, 5.868], [7.516, 4.611, 13.166], [7.424, 7.976, 11.058], [2.041, 4.934, 5.838], [6.105, 4.55, 7.752], [6.341, 0.931, 7.377], [5.122, 10.202, 9.633], [0.314, 2.493, 8.112], [7.405, 8.448, 7.957], [1.581, 8.446, 9.653], [0.814, 1.424, 7.021], [8.409, 8.034, 5.13], [5.873, 8.886, 7.568], [4.676, 5.228, 9.959], [0.693, 5.272, 6.706], [4.934, 9.3, 10.992], [5.804, 1.974, 11.971], [3.574, 0.929, 5.913], [9.287, 2.164, 8.505], [5.225, 2.672, 9.445], [3.861, 0.274, 7.389], [4.014, 10.029, 12.03], [2.281, 0.068, 5.401], [0.256, 9.187, 8.94], [10.835, 8.9, 15.349], [10.574, 5.421, 11.744], [7.16, 3.78, 10.594], [0.86, 6.98, 9.303], [9.053, 1.273, 9.844], [7.663, 4.882, 11.629], [9.218, 7.554, 13.336], [7.872, 6.982, 7.452], [10.147, 10.115, 5.35], [5.003, 0.852, 5.115], [6.39, 8.995, 11.752], [9.934, 7.765, 9.011], [0.218, 3.897, 7.371], [6.392, 2.339, 10.568], [1.81, 1.622, 11.926], [9.927, 5.966, 5.935], [1.153, 6.205, 7.933], [4.511, 7.742, 10.62], [7.592, 0.254, 5.124], [9.875, 8.88, 13.961], [3.555, 4.084, 7.879], [7.47, 1.18, 10.077], [10.394, 6.352, 13.091], [6.75, 6.391, 11.17], [0.791, 2.531, 11.148], [6.264, 4.364, 6.12], [4.953, 6.272, 11.152], [9.937, 10.378, 9.639], [1.022, 6.126, 10.637], [4.898, 4.13, 8.792], [9.742, 1.961, 11.148], [6.743, 2.852, 5.67], [3.355, 4.049, 6.253], [0.726, 3.97, 11.956], [0.94, 9.397, 7.503], [4.732, 4.597, 5.564], [8.635, 9.6, 5.652], [7.49, 8.441, 9.548], [5.537, 8.97, 21.563], [1.714, 7.231, 19.617], [9.374, 8.96, 17.962], [9.384, 3.688, 19.68], [10.69, 3.644, 17.914], [8.306, 0.224, 23.323], [3.008, 8.968, 21.357], [1.766, 1.97, 22.945], [8.306, 7.226, 23.334], [9.407, 7.219, 19.782], [8.306, 3.719, 23.329], [5.863, 3.724, 23.371], [5.478, 0.227, 18.214], [5.862, 7.218, 23.374], [5.542, 1.972, 21.558], [1.666, 3.709, 19.365], [9.539, 5.533, 17.94], [1.4, 8.965, 17.77], [4.354, 5.374, 17.804], [1.416, 1.853, 17.572], [7.011, 1.971, 22.952], [10.784, 8.97, 21.566], [5.34, 3.506, 17.686], [5.084, 7.208, 15.77], [8.007, 2.003, 19.248], [5.864, 0.223, 23.374], [8.257, 5.479, 21.374], [7.01, 8.97, 22.955], [7.063, 5.816, 17.112], [6.524, 9.031, 17.703], [10.58, 0.188, 18.156], [1.761, 5.471, 22.948], [2.752, 1.998, 19.266], [2.83, 8.981, 19.259], [4.183, 0.215, 19.77], [4.423, 7.22, 21.843], [7.006, 5.471, 22.955], [1.646, 0.239, 19.5], [4.166, 3.623, 19.648], [9.67, 7.222, 21.856], [3.956, 9.45, 17.547], [8.256, 8.972, 21.37], [8.03, 5.481, 19.259], [5.54, 5.473, 21.555], [11.118, 3.724, 23.376], [10.431, 7.445, 16.03], [3.059, 7.224, 23.321], [9.396, 1.921, 17.811], [10.786, 5.474, 21.562], [2.868, 5.458, 19.204], [7.938, 8.926, 19.305], [9.368, 0.266, 19.766], [4.426, 3.722, 21.84], [6.894, 7.13, 19.364], [6.647, 1.788, 17.603], [3.013, 1.973, 21.357], [5.419, 3.818, 15.733], [3.059, 3.718, 23.314], [5.532, 7.133, 17.711], [4.428, 0.221, 21.84], [9.674, 3.723, 21.854], [11.119, 0.222, 23.374], [10.789, 1.974, 21.562], [1.764, 8.968, 22.947], [4.213, 7.354, 19.46], [9.676, 0.222, 21.852], [3.059, 0.219, 23.311], [10.217, 3.924, 15.97], [10.777, 7.267, 18.235], [3.01, 5.477, 21.361], [11.117, 7.219, 23.378], [8.261, 1.976, 21.368], [8.833, 7.988, 11.797], [6.065, 9.447, 14.694], [7.967, 7.033, 14.165], [10.566, -0.131, 16.012], [4.086, 1.834, 17.69], [8.572, 1.835, 15.159], [2.46, 6.132, 15.226], [6.898, 0.226, 19.618], [6.887, 3.819, 19.057], [3.957, 0.898, 14.762], [1.455, 9.344, 12.219], [1.496, 5.579, 17.703], [2.603, 0.178, 16.219], [5.858, 5.564, 14.591], [8.993, 5.671, 15.838], [3.855, 1.586, 12.836]]}, "run_times": ["melt and quench of 2 cells with the learned potential PET-MAD, 64 runs (160 atoms): 1,997 to 6,272 s each on 4 vCPUs (AMD EPYC, Intel Xeon).", "r²SCAN relaxation in VASP, 124 runs (160 atoms): 859 to 5,820 s each on 16 vCPUs (AMD EPYC, Intel Xeon).", "HSE06 single point in VASP, 4 runs (160 atoms): 1,174 to 1,704 s each on 16 vCPUs (AMD EPYC).", "r²SCAN relaxation in VASP, with no result as it passed its time limit: 24,004 s on 16 vCPUs (AMD EPYC)."]}